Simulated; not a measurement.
{"title": "Diffusion of Au through RuAl, by Al vacancies", "series": ["Au in intermetallic compounds, on a host atom's site", "Guests in RuAl, on the Al site"], "method": "Plane-wave PAW DFT in our DFT code, in a neutral periodic cell of the ideal crystal, of fixed size, at 0 K, with no zero-point energy or spin–orbit coupling. The learned potentials PET-MAD-S 1.6 and PET-OMat-S 1.0 proposed starting structures, and give none of the values. r²SCAN relaxed them with quicker settings: a 2×2×2 k-mesh, a smearing of 0.2 eV, coarser grids, larger cores for a host's late metals, and plane waves that fade out around 390 eV. r²SCAN's energies are single points at those structures, on a 5×5×5 mesh (interpolated from a coarser one) with that cutoff at 450 eV and a search for lower electronic and magnetic states, and are extrapolated from a smearing of 0.1 eV to none. PBEsol, RPBE and optB86b-vdW gave single points on the coarse mesh, with spin only where r²SCAN has moments and with those structures stretched to each one's own lattice, and take r²SCAN's correction for the mesh.", "search": "As the barrier was high, each potential led a search of its own. In the one that is kept, the potential found 13 forms and tried 71 paths between them. Over both, r²SCAN made 37 relaxations, screened the saddles that could matter by single points, and made 16 climbing-image elastic bands, from bent starts. No saddle's vibrations were calculated. The search allows one vacancy, within 5.4 Å of the guest, and at most one host atom on a wrong site, so it leaves out clusters of vacancies. This is diffusion through the perfect lattice, while in a real film grain boundaries are often much faster.", "definitions": "The migration barrier is the highest saddle of the lowest path found on which the guest can travel without end, over the defect's lowest form. The pair has to travel as a whole, so the vacancy must also get round the guest, or leave it and come back. A binding energy is positive where the two attract. The activation energies are the highest saddle over the lone guest on its site, with and without the cost of making the vacancy, and hold at low temperature while few guests are paired. But where a vacancy costs less than the binding energy, most guests on these sites are paired in equilibrium, so the one with equilibrium vacancies counts from the pair, and equals the migration barrier. Clusters aren't allowed for. A guest that prefers another sort of site has to pay that difference too. A removed host atom goes to a reservoir at either of two limits. Each is where the host meets that pure element (hexagonal close-packed Ru; face-centred cubic Al) or, if that comes first, where the other element's vacancies cost nothing. Each method has its own limits, which are named as in r²SCAN. These are outer bounds, which ignore antisites, the host's other compounds and any that the guest would form. A relaxation volume is by how much the defect would swell a free crystal, and directions are on the conventional cell's three axes.", "known_errors": "Against measurements, the main method's activation energies with equilibrium vacancies, taken at a pure element's chemical potential or midway between the two and not at these records' narrower limits, were 51% off on average (2.25 eV, and at worst 101% too high, for Mo in MoSi₂) for 10 cases in TiC, ZrC, NbC, NiAl, MoSi₂, TiSi₂, CoSi₂ and TiN, and 9 were too high. That misses our mark for the values. The other functionals erred alike. The cell's size and the search's limits explain a part. The rest, which wasn't tested, is probably that real samples are off stoichiometry, and diffuse by clusters of defects or along boundaries. So diffusion in a real film may be many decades faster. The barrier wasn't checked apart from the other terms. In tests, a final mesh 1.6 times as dense moved 9 barriers by 0.01 eV on average (0.4% of their size, and 0.03 eV at most), and 21 vacancies' formation energies by 0.03 eV on average (1.4% of their size, and 0.13 eV at most). Cells of twice the size moved 14 barriers by 0.09 eV on average (3.0% of their size, and 0.39 eV at most), and 12 vacancies' formation energies by 0.07 eV on average (2.3% of their size, and 0.29 eV at most). VASP in our DFT code's place moved 7 barriers by 0.01 eV on average (0.3% of their size, and 0.02 eV at most), and 4 vacancies' formation energies by 0.01 eV on average (0.3% of their size, and 0.02 eV at most). The search can miss a lower path or form. Of 53 routes that a test searched again, twice as hard and with other potentials, 4 ended with a saddle or a resting form over 0.1 eV lower, and 2 with one that much higher, by up to 23% of the barrier. Binding energies are less sure in proportion. The denser mesh moved 7 of them by 0.03 eV on average (9% of their size, and 0.06 eV at most), and the larger cells moved 10 by 0.04 eV (10%, and 0.14 eV at most).", "doubts": ["Some of these results are doubtful; see the notes after them."], "host": {"name": "RuAl", "structure": "CsCl type", "space_group": "Pm-3m (221)", "r²SCAN lattice constants, Å": [2.983, 2.983, 2.983], "r²SCAN bulk modulus, GPa": 220, "supercell": "108 sites, at least 12.66 Å from their images", "formation energy, eV per atom": {"r²SCAN": -0.71, "PBEsol": -0.63, "RPBE": -0.63, "optB86b-vdW": -0.63}, "r²SCAN mean Bader charges, e": {"Ru": -2.12, "Al": 2.12}, "r²SCAN chemical potentials, in eV from the pure elements'": {"Ru-rich": {"Ru": 0.0, "Al": -1.42}, "Al-rich": {"Ru": -1.42, "Al": 0.0}}}, "values": {"migration barrier, eV": {"r²SCAN": 3.41, "PBEsol": 3.57, "RPBE": 3.12, "optB86b-vdW": 3.33}, "vacancy's formation energy, eV": {"against pure Al": {"r²SCAN": 3.77, "PBEsol": 3.79, "RPBE": 3.54, "optB86b-vdW": 3.7}, "Ru-rich": {"r²SCAN": 2.35, "PBEsol": 2.54, "RPBE": 2.27, "optB86b-vdW": 2.45}, "Al-rich": {"r²SCAN": 3.77, "PBEsol": 3.79, "RPBE": 3.54, "optB86b-vdW": 3.7}}, "activation energy with equilibrium vacancies, eV": {"Ru-rich": {"PBEsol": 5.67, "RPBE": 4.94, "optB86b-vdW": 5.33}, "Al-rich": {"PBEsol": 6.93, "RPBE": 6.21, "optB86b-vdW": 6.59}}, "the lone vacancy": "It rebuilds itself, which gains 0.94 eV in r²SCAN with the quicker settings. Empty or shared site: Ru. An atom of Ru stands on a site of Al.", "the path's highest hop that moves the guest": {"in which": "the guest moves 2.25 Å", "its top over the lowest pair, eV": {"r²SCAN": 1.12, "PBEsol": 1.25, "RPBE": 1.02, "optB86b-vdW": 1.12}}, "directions": "That barrier is for travel in all three dimensions."}, "rates": {"about": "Each is log₁₀ of a rate in s⁻¹, as ν exp(−E/kT) with that functional's energy. ν is 4.3 THz, the frequency in a sine-shaped well of the limiting hop's r²SCAN height, length and mass. That leaves out the entropy and the number of equivalent hops, which can add two or more decades, and an error of 0.1 eV is 0.75 decades at 400 °C.", "one pair's passages over the highest saddle": {"100 °C": {"r²SCAN": -33.4, "PBEsol": -35.6, "RPBE": -29.6, "optB86b-vdW": -32.4}, "400 °C": {"r²SCAN": -12.9, "PBEsol": -14.1, "RPBE": -10.8, "optB86b-vdW": -12.3}, "800 °C": {"r²SCAN": -3.4, "PBEsol": -4.1, "RPBE": -2.0, "optB86b-vdW": -3.0}}}, "the lowest form, in r²SCAN": {"form": "The guest is on a site of Ru, 0.07 Å from its centre. Empty or shared site: Al (2.5 Å from the guest). An atom of Ru (2.7 Å from the guest) stands on a site of Al.", "guest's nearest atoms' distances, Å": {"Al": [2.63, 2.64, 2.65, 2.69, 2.69, 2.71], "Ru": [2.74, 2.88, 2.92, 2.92, 2.98, 2.98, 3.0]}, "guest's Bader charge, e": -1.47, "guest's Bader volume, Å³": 22.0, "guest's moment, μB": 0.02, "relaxation volume, Å³": 0.2, "atoms around the guest (x y z from it, Å)": "Al 1.47 1.51 1.57; Al 1.48 -1.57 -1.52; Al 1.49 -1.55 1.55; Al -1.59 -1.55 -1.52; Al -1.59 1.51 1.55; Al -1.61 -1.55 1.54; Ru -1.52 1.62 -1.61; Ru 2.88 0.03 -0.02; Ru -0.02 2.92 -0.01; Ru -0.02 0.01 -2.92; Ru -0.06 -2.98 0.02; Ru -0.06 -0.02 2.98; Ru -3.00 0.01 0.00"}, "the highest saddle, in r²SCAN": {"on a hop in which": "an atom of Ru moves 2.9 Å", "that atom's nearest atoms' distances, Å": {"Ru": [2.29, 2.3, 2.37], "Au": [2.67], "Al": [2.97, 2.97]}, "guest's nearest atoms' distances, Å": {"Al": [2.63, 2.63, 2.68, 2.68, 2.7, 2.7], "Ru": [2.67, 2.91, 2.91, 2.92, 2.93, 2.97, 3.14]}, "guest's Bader charge, e": -1.43, "guest's Bader volume, Å³": 21.8, "guest's moment, μB": 0.0, "relaxation volume, Å³": 7.2, "atoms around the guest (x y z from it, Å)": "Al 1.58 -1.49 1.48; Al -1.58 -1.49 1.48; Ru 0.00 1.75 -2.02; Al -1.54 1.56 1.55; Al 1.54 1.56 1.55; Al -1.58 -1.56 -1.54; Al 1.58 -1.56 -1.54; Ru -2.91 0.11 -0.11; Ru 2.91 0.11 -0.11; Ru 0.00 -2.92 -0.05; Ru 0.00 0.03 2.93; Ru 0.00 2.97 0.00; Ru 0.00 -0.26 -3.13"}, "path": {"about": "Energies here are r²SCAN's with the quicker settings, over form A, which is the lowest with the final ones. These hops can be repeated without end, and each round advances the guest by 2.11 Å along [1 1 0] on average.", "forms": {"A": {"energy, eV": 0.0, "form": "The guest is on a site of Ru, 0.07 Å from its centre. Empty or shared site: Al (2.5 Å from the guest). An atom of Ru (2.7 Å from the guest) stands on a site of Al."}, "B": {"energy, eV": -0.04, "form": "The guest is on a site of Al, 0.24 Å from its centre. Empty or shared site: Ru (2.3 Å from the guest). An atom of Ru (4.7 Å from the guest) stands on a site of Al."}, "C": {"energy, eV": 0.11, "form": "The guest is on a site of Ru, 0.11 Å from its centre. Empty or shared site: Al (2.5 Å from the guest). An atom of Ru (2.8 Å from the guest) stands on a site of Al."}, "D": {"energy, eV": 0.18, "form": "The guest is on a site of Ru, 0.11 Å from its centre. Empty or shared site: Al (2.5 Å from the guest). An atom of Ru (2.8 Å from the guest) stands on a site of Al."}, "E": {"energy, eV": -0.04, "form": "The guest is on a site of Al, 0.28 Å from its centre. Empty or shared site: Ru (2.3 Å from the guest). An atom of Ru (2.7 Å from the guest) stands on a site of Al."}, "F": {"energy, eV": 1.16, "form": "The guest is on a site of Al, 0.09 Å from its centre. Empty site: Al (2.9 Å from the guest)."}}, "hops": [{"from": "B", "to": "C", "in which": "the guest moves 2.23 Å", "top, eV": 1.04}, {"from": "C", "to": "D", "in which": "an atom of Al moves 3.11 Å", "top, eV": 3.08}, {"from": "D", "to": "A", "in which": "an atom of Al moves 3.09 Å", "top, eV": 2.91}, {"from": "A", "to": "E", "in which": "the guest moves 2.25 Å", "top, eV": 1.15}, {"from": "E", "to": "F", "in which": "an atom of Ru moves 2.31 Å", "top, eV": 1.93}, {"from": "F", "to": "E", "in which": "an atom of Ru moves 2.31 Å", "top, eV": 1.93}, {"from": "E", "to": "A", "in which": "the guest moves 2.25 Å", "top, eV": 1.15}, {"from": "A", "to": "A", "in which": "an atom of Ru moves 2.9 Å", "top, eV": 3.26}, {"from": "A", "to": "D", "in which": "an atom of Al moves 3.09 Å", "top, eV": 2.91}, {"from": "D", "to": "C", "in which": "an atom of Al moves 3.11 Å", "top, eV": 3.08}, {"from": "C", "to": "B", "in which": "the guest moves 2.23 Å", "top, eV": 1.04}]}, "notes_on_the_results": {"doubts": ["The final run for the lowest pair fell 0.15 eV into another electronic or magnetic state, and the atoms weren't relaxed again.", "With the final settings the lowest pair has forces of up to 0.99 eV/Å, so its energy may be a little high.", "With the quicker settings r²SCAN also found a structure 0.24 eV under the lowest pair, in which two or more host atoms are on wrong sites. It isn't counted.", "The final run for another saddle fell 0.28 eV into another electronic or magnetic state, and the atoms weren't relaxed again.", "A host atom's hop limits the path, and atoms can take wrong sites well under its top. Cycles with two host atoms on wrong sites weren't tried, so the barrier is an upper bound.", "The final run for the lone vacancy fell 0.07 eV into another electronic or magnetic state, and the atoms weren't relaxed again."]}, "run_times": ["r²SCAN relaxation of the perfect supercell, in our DFT code (108 atoms): 33 s on 16 vCPUs (AMD EPYC).", "r²SCAN single points at the full cutoff, on the fine mesh with a search for lower electronic states, and on the coarse mesh, in our DFT code, 8 runs (107 to 108 atoms): 963 to 3,883 s each on 16 vCPUs (AMD EPYC, Intel Xeon).", "single points in PBEsol, RPBE, optB86b-vdW, in our DFT code, 4 runs (107 to 108 atoms): 70 to 4,955 s each on 8 vCPUs (AMD EPYC).", "relaxations of a reference crystal or molecule in each functional, in our DFT code, 8 runs (2 to 4 atoms): 5 to 23 s each on 8 vCPUs (AMD EPYC).", "a search for forms and paths with the learned potential PET-MAD-S 1.6, which only proposes structures (107 atoms): 710 s on 8 vCPUs (AMD EPYC).", "a stretch of the search for the lowest path, which is many r²SCAN relaxations and elastic bands, in our DFT code, 2 runs (107 atoms): 2,006 to 2,278 s each on 16 vCPUs (AMD EPYC).", "a search for forms and paths with the learned potential PET-OMat-S 1.0, which only proposes structures (107 atoms): 520 s on 8 vCPUs (AMD EPYC).", "a search for single sites' forms with the learned potential PET-MAD-S 1.6, which only proposes structures, 2 runs (107 to 108 atoms): 87 to 123 s each on 4 vCPUs (AMD EPYC, Intel Xeon).", "r²SCAN relaxations of one site, in our DFT code, 2 runs (107 to 108 atoms): 65 to 71 s each on 8 vCPUs (AMD EPYC)."]}